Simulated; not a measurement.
{"property": "core-level binding energies and their shifts (XPS)", "surface": "bare Pt(111)", "species": "Cl (chlorine atom), adsorbed whole. It is bonded to 3 Pt of the surface, in a hollow with no atom of the next layer beneath it.", "structure_from": "r²SCAN+rVV10 in our DFT code relaxed it, after a search with a learned potential. It's the lowest structure found in which the adsorbate stays whole, and its reactions, which may lead lower, weren't searched for. In that functional it lies at -3.00 eV from the clean slab and the free adsorbate.", "series": ["Core levels after adsorption of single atoms on bare Pt(111), changing the element", "Core levels after adsorption of Cl on the close-packed faces of bare metals, changing the metal"], "slab": "The slab was cut from the bulk crystal, with 4 atomic layers. The lowest 2 are held at the bulk's places. Here its cell has 64 Pt and Cl in all, on 1.07 nm², which makes 0.94 of the added species per nm².", "definition": "A binding energy is the energy that takes one electron out of that atom's core shell, with the other electrons relaxed and the nuclei held, as in the main line of an X-ray photoelectron spectrum (XPS). It counts from the Fermi level. For a shift from a gas, the clean face's work function is added. A shift is this line less the other, so that a positive one is a higher binding energy. Its initial-state part is the change in the depth of the shell's Kohn–Sham level without a hole, and its final-state part is the rest, which is negative where the hole is better screened. Satellites, multiplets and vibrations are left out.", "method": "Plane-wave PAW DFT in VASP 6.6.1, in r²SCAN, RPBE and PBEsol, all on that one structure, with a cutoff of 450 eV, real-space projectors, Gaussian smearing of 0.15 eV, a Γ-centred 3×3 mesh, and the Coulomb kernel cut off across the vacuum. The PAW files are Pt and Cl_GW. Each energy is the difference of two self-consistent total energies, with and without the hole (ΔSCF). The hole is spherical and has no spin, and the rest of the core is frozen. The runs have no spin. The electron goes to the Fermi level. Our own classical correction, for a charge and its mirror image with the calculated dipole, takes out the repulsion of the hole's periodic images. Charges are Bader's, from critic2, and count the hole's own. They're only a rough guide to a shift, since a hole makes its atom's basin swell, and the border between two atoms of one element moves easily. So a species' gain of Bader electrons overstates what the hole draws from the slab, most of all where its atom is bonded to the surface. A bond here is a distance within about 0.4 Å of the sum of two covalent radii.", "scale": "The calculation gives only differences, so each functional is made to match one measured line of each element, which no shift depends on: Cl 2p3/2 at 207.39 eV in HCl gas (as given by Beach, 1985); Pt 4f7/2 at 71.07 eV from the Fermi level in platinum (as given by NIST Technical Note 1289).", "known_errors": "Our lab check was on faces of metals, clean and with atoms or small molecules. r²SCAN missed 19 measured shifts of the substrate's own top atoms by 0.07 eV on average, or 20% of their mean size (RPBE by 0.06 eV and PBEsol by 0.06 eV), and by 0.1 at most, and had the right sign in 15 of the 15 of 0.2 eV or more. It missed 34 binding energies by 0.20 eV on average, or 0.05% (RPBE by 0.26 eV and PBEsol by 0.27 eV), and by 0.7 at most. In a change of those from one species or surface to another it missed by 0.29 eV, or 23% of the changes' mean size. That met our own marks. On the molecules by which we chose the PAW files, r²SCAN's shifts differed on average from those of all-electron PySCF, whose whole core relaxes, by 0.09 eV for Cl (3%; 7 molecules; 0.03 eV in the final-state part alone) and 0.03 eV for Pt (2%; 3 molecules; 0.05 eV in the final-state part alone). In tests on Al, Cu or Ru, a line moved by 0.02 eV on average and 0.07 at most with the holes twice as far apart, at the same coverage (6 holes, in PBEsol); by 0.01 eV on average and 0.02 at most with a finer k-mesh (6 holes, in PBEsol); by 0.04 eV on average and 0.14 at most with a cutoff of 600 eV and exact projectors (6 holes, in r²SCAN). At the top of a tall species the holes' distance moved one by 0.11 eV. No thicker slab of a metal was tested. No shift of a surface species from a free molecule was checked against measurements, and such a one also has the error of the face's vacuum level. The lines are for this coverage, and include the field of the species in the other cells. In three PBEsol tests outside metals, a quarter of the coverage moved a line by 0.14 to 0.37 eV, or 14 to 27% of the species' change to the vacuum level. A line also depends on its structure: bonds 0.02 Å shorter moved one molecule's Hf 4f by 0.22 eV.", "substrate": {"about": "Its own lines are of a hole in a supercell of 64 atoms of the bulk crystal, at the slab's calculated lattice. The scales' crystals have lattices of their own, so even a pure metal's line can differ a little from the one that sets its scale.", "binding_energy_eV": {"Pt 4f7/2": {"r²SCAN": 71.06, "RPBE": 71.06, "PBEsol": 71.06}}, "clean_face's_work_function_eV": {"r²SCAN": 5.79, "RPBE": 5.53, "PBEsol": 5.84}, "work_function_with_the_species_in_r²SCAN_eV": 5.62}, "lines": [{"line": "Cl 2p3/2", "atom": "Cl1", "which_is": "Cl, bonded to 3 Pt of the surface", "atoms_like_it_with_itself": 1, "bond_lengths_ang": {"surface Pt": [2.46, 2.46, 2.46]}, "height_over_the_clean_face's_outermost_heavy_atom_ang": 1.8, "binding_energy_eV": {"r²SCAN": 198.48, "RPBE": 198.58, "PBEsol": 198.63}, "shifts": [{"from": "free HCl's Cl bonded to H", "eV": {"r²SCAN": -3.12, "RPBE": -3.28, "PBEsol": -2.93}, "initial-state_part_in_r²SCAN_eV": 1.77, "final-state_part_in_r²SCAN_eV": -4.89}], "in_r²SCAN": {"bader_charge_without_and_with_the_hole_e": [-0.3, 0.04], "species'_gain_of_bader_electrons_with_the_hole": 0.67, "correction_for_the_hole's_images_already_included_eV": -0.01}}, {"line": "Pt 4f7/2", "atom": "Pt2", "which_is": "surface Pt bonded to 9 Pt, and to Cl of the species", "atoms_like_it_with_itself": 3, "bond_lengths_ang": {"Pt": "2.68 to 2.99", "species Cl": [2.46]}, "height_over_the_clean_face's_outermost_heavy_atom_ang": 0.0, "binding_energy_eV": {"r²SCAN": 70.96, "RPBE": 70.93, "PBEsol": 70.94}, "shifts": [{"from": "the substrate's own line", "eV": {"r²SCAN": -0.1, "RPBE": -0.13, "PBEsol": -0.12}, "initial-state_part_in_r²SCAN_eV": -0.22, "final-state_part_in_r²SCAN_eV": 0.12}], "in_r²SCAN": {"bader_charge_without_and_with_the_hole_e": [0.05, 0.09], "correction_for_the_hole's_images_already_included_eV": 0.0}}], "agreement_of_the_functionals": {"shifts_whose_sign_they_agree_on": 1, "shifts_whose_sign_they_disagree_on": 0, "other_shifts_within_0.1_eV_of_zero_in_one_or_more": 1, "their_mean_span": "0.19 eV, or 12% of the shifts' mean size"}, "clean_face's_top_atoms'_binding_energies_in_r²SCAN_eV": ["Pt bonded to 9 Pt, 0.0 Å deep: 70.72", "Pt bonded to 12 Pt, 2.3 Å deep: 71.01"], "structure": {"about": "In Å, with z along the outward normal. The atoms with lines are numbered, and the rest of the species and the slab's nearest atoms follow.", "cell_ang": [[11.102, 0.0, 0.0], [-5.551, 9.615, 0.0], [0.0, 0.0, 19.0]], "atoms": ["Cl1 0.00 0.00 0.00", "Pt2 0.00 -1.73 -1.75", "Pt 1.50 0.86 -1.75", "Pt -1.50 0.86 -1.75", "Pt 0.00 -3.18 -4.00", "Pt -1.41 -4.05 -1.74", "Pt 1.41 -4.05 -1.74", "Pt 2.81 -1.62 -1.78", "Pt -2.81 -1.62 -1.78", "Pt 1.38 -0.80 -4.03", "Pt -1.39 -0.80 -4.03"]}, "run_times": ["the ground state of a slab in VASP, in PBEsol and then RPBE and then r²SCAN (65 atoms): 2,240 s on 16 vCPUs (AMD EPYC).", "a core hole of a slab in VASP, in PBEsol and then RPBE and then r²SCAN, 2 runs (65 atoms): 922 to 1,940 s each on 16 vCPUs (AMD EPYC)."]}